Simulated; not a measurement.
{"material": "amorphous Sc₀.₆Ti₀.₄O₁.₇ on monolayer MoS₂", "family": "amorphous insulators on monolayer channels", "design": {"channel": "MoS2", "host": "Sc", "guest": "Ti", "share": 0.4, "nitrogen": 0}, "what": "one cell of amorphous Sc₀.₆Ti₀.₄O₁.₇", "formula": "Sc24Ti16O68", "method": "Quenched from the melt with the learned potential PET-MAD, which also gave the vibrations, and relaxed with its cell in r²SCAN (our DFT code). The gap with vibrations is from one snapshot, so its difference from the gap at rest is noisy. A gap is at Γ. It passes over one filled level for every 20 anions, and up to as many empty ones that are spread over fewer than ten atoms. The optical permittivity is from r²SCAN in VASP.", "check_against_measurements": {"summary": "This method failed its check, against 20 barriers for holes by photoemission on MoS₂ and WS₂ of one or more layers. A change of insulator was 1.31 eV off (root mean square), where 0.5 was allowed and predicting no change gives 1.28. The values were 1.0 eV off, and the worst, one each of TiO₂ and ZnO, 2.5 eV. Three changes of channel on silica were 0.95 eV off, against 0.57. Six conduction edges by internal photoemission were from 0.4 eV too low to 1.4 eV too high. These figures are from before hydrogen was tethered to the anions in the melt. The channel's gap, which the barrier for electrons subtracts, is unchecked, as are the density, the permittivity and the bonds.", "properties": {}}, "caveats": ["By our own rule, a cell is partly crystallised if its cations' strongest Bragg peak is over half a perfect crystal's. Glassy ones have 0.15 to 0.4 of it, and some lie between.", "The hybrid's gaps of these glasses can miss those of real films by about 2 eV either way. Silica's is 9.9 eV against a measured 8.9 (Afanas'ev and Stesmans, 2000)."], "quench_ps": 13.8, "partly_crystallised": false, "density_g_cm3": 3.456, "optical_permittivity_zz": 4.096, "gap_ev": {"r2scan": 3.549, "hse06": 4.762, "dielectric_dependent_pbe0": 5.475, "dielectric_dependent_pbe0_with_vibrations": 5.207}, "cations": {"Sc": {"anions_around": 5.833, "median_bond_angstrom": 2.112}, "Ti": {"anions_around": 5.25, "median_bond_angstrom": 1.93}}, "largest_force_left_ev_angstrom": 0.029, "structure_from_learned_potential": {"lattice_angstrom": [[11.261, 0.0, 0.0], [0.0, 11.261, 0.0], [0.0, 0.0, 11.261]], "sites_fractional": [["O", 0.6286, 0.0513, 0.9872], ["O", 0.6225, 0.8008, 0.9634], ["O", 0.7585, 0.938, 0.1757], ["O", 0.6273, 0.5654, 0.2554], ["O", 0.482, 0.7955, 0.1354], ["O", 0.2244, 0.4596, 0.4305], ["Ti", 0.2385, 0.0507, 0.373], ["Ti", 0.4174, 0.1659, 0.6503], ["Sc", 0.8037, 0.5748, 0.607], ["O", 0.3413, 0.3078, 0.6015], ["Sc", 0.2961, 0.4262, 0.7228], ["O", 0.901, 0.603, 0.8633], ["O", 0.4842, 0.5152, 0.4601], ["Ti", 0.5139, 0.4796, 0.1207], ["Ti", 0.9457, 0.756, 0.8093], ["O", 0.7564, 0.4265, 0.4914], ["Sc", 0.6715, 0.7897, 0.1556], ["Ti", 0.1246, 0.1686, 0.8011], ["O", 0.9391, 0.455, 0.6527], ["O", 0.2152, 0.3536, 0.1694], ["Sc", 0.6232, 0.4106, 0.3694], ["Sc", 0.0667, 0.3494, 0.0637], ["Sc", 0.5679, 0.6883, 0.4103], ["O", 0.4461, 0.4092, 0.2566], ["O", 0.8474, 0.1387, 0.3196], ["O", 0.0048, 0.3697, 0.4439], ["Sc", 0.318, 0.6052, 0.4685], ["O", 0.3075, 0.1418, 0.0754], ["O", 0.1041, 0.1374, 0.4013], ["O", 0.0053, 0.1277, 0.7009], ["Sc", 0.3371, 0.8376, 0.225], ["O", 0.6629, 0.2858, 0.9081], ["O", 0.1568, 0.328, 0.7826], ["O", 0.4724, 0.3322, 0.0492], ["Ti", 0.8554, 0.2582, 0.209], ["O", 0.6322, 0.0431, 0.3978], ["Sc", 0.3828, 0.3575, 0.4267], ["O", 0.3691, 0.6038, 0.646], ["O", 0.5076, 0.1622, 0.206], ["Sc", 0.1537, 0.0516, 0.0494], ["O", 0.173, 0.6911, 0.5288], ["O", 0.544, 0.8411, 0.5447], ["O", 0.0928, 0.1945, 0.962], ["Ti", 0.532, 0.5772, 0.6954], ["Sc", 0.6155, 0.2141, 0.0772], ["Sc", 0.3804, 0.891, 0.5078], ["Sc", 0.8863, 0.9912, 0.7241], ["O", 0.8517, 0.0911, 0.868], ["O", 0.5641, 0.2289, 0.6697], ["O", 0.6404, 0.6521, 0.5744], ["Ti", 0.1979, 0.6554, 0.9823], ["O", 0.8867, 0.8741, 0.8897], ["Sc", 0.0029, 0.0443, 0.275], ["Ti", 0.4599, 0.7345, 0.9756], ["O", 0.652, 0.5067, 0.0192], ["O", 0.3092, 0.2159, 0.3338], ["O", 0.3886, 0.7416, 0.3781], ["O", 0.0256, 0.2237, 0.1997], ["O", 0.1278, 0.5066, 0.9779], ["O", 0.7017, 0.3394, 0.216], ["O", 0.2019, 0.9234, 0.4664], ["O", 0.9345, 0.3567, 0.92], ["Sc", 0.2248, 0.7056, 0.716], ["Sc", 0.8789, 0.3187, 0.5574], ["O", 0.3073, 0.8661, 0.684], ["O", 0.788, 0.2796, 0.7233], ["O", 0.9525, 0.9061, 0.374], ["O", 0.4761, 0.4314, 0.7629], ["O", 0.6875, 0.7872, 0.3373], ["Ti", 0.6271, 0.3421, 0.7614], ["O", 0.4002, 0.0761, 0.5196], ["Sc", 0.8357, 0.9984, 0.0276], ["Ti", 0.3164, 0.972, 0.8037], ["O", 0.6864, 0.5004, 0.7399], ["O", 0.6801, 0.9361, 0.7577], ["Ti", 0.5043, 0.1143, 0.3631], ["O", 0.9205, 0.4156, 0.1651], ["O", 0.4124, 0.8876, 0.9201], ["O", 0.5431, 0.6673, 0.8227], ["O", 0.1754, 0.9943, 0.881], ["Ti", 0.5719, 0.9559, 0.8804], ["O", 0.1885, 0.9871, 0.2311], ["O", 0.3201, 0.6737, 0.8772], ["Sc", 0.1292, 0.3038, 0.3325], ["O", 0.9406, 0.6518, 0.5127], ["Ti", 0.3569, 0.2631, 0.1595], ["O", 0.7971, 0.9199, 0.5602], ["O", 0.7906, 0.7275, 0.7219], ["O", 0.2293, 0.7498, 0.1063], ["O", 0.0033, 0.8491, 0.6792], ["O", 0.4676, 0.0473, 0.7787], ["Sc", 0.7723, 0.9446, 0.3624], ["Sc", 0.7214, 0.6378, 0.9053], ["Ti", 0.825, 0.2463, 0.8817], ["Sc", 0.0324, 0.8137, 0.5029], ["O", 0.4197, 0.5883, 0.0577], ["Sc", 0.7748, 0.5198, 0.1496], ["O", 0.7887, 0.6793, 0.078], ["O", 0.3977, 0.9735, 0.3318], ["O", 0.8065, 0.1892, 0.069], ["O", 0.5361, 0.2667, 0.4295], ["O", 0.9905, 0.0007, 0.1013], ["Ti", 0.6855, 0.8321, 0.6309], ["Sc", 0.0647, 0.5233, 0.5313], ["O", 0.1045, 0.7247, 0.8622], ["Sc", 0.0245, 0.4748, 0.82], ["O", 0.1526, 0.5383, 0.7006], ["O", 0.273, 0.1242, 0.7316]]}, "structure_after_r2scan": {"lattice_angstrom": [[11.46, -0.027, -0.051], [-0.027, 11.434, -0.266], [-0.051, -0.266, 10.759]], "sites_fractional": [["O", 0.6335, 0.0486, 0.9997], ["O", 0.6219, 0.7965, 0.9623], ["O", 0.7662, 0.9342, 0.1808], ["O", 0.6212, 0.5626, 0.2549], ["O", 0.488, 0.7816, 0.1413], ["O", 0.2339, 0.4499, 0.4336], ["Ti", 0.2412, 0.0547, 0.384], ["Ti", 0.4029, 0.1603, 0.6772], ["Sc", 0.8105, 0.5723, 0.604], ["O", 0.3333, 0.2987, 0.6175], ["Sc", 0.3025, 0.4391, 0.7303], ["O", 0.8922, 0.6048, 0.8466], ["O", 0.4886, 0.514, 0.4792], ["Ti", 0.5132, 0.4752, 0.116], ["Ti", 0.941, 0.7614, 0.8032], ["O", 0.7641, 0.4359, 0.4711], ["Sc", 0.6753, 0.7905, 0.1498], ["Ti", 0.1203, 0.1995, 0.7937], ["O", 0.9442, 0.4518, 0.6405], ["O", 0.2222, 0.3429, 0.1576], ["Sc", 0.6197, 0.4091, 0.3663], ["Sc", 0.0679, 0.3481, 0.0557], ["Sc", 0.5677, 0.6879, 0.4012], ["O", 0.4487, 0.4061, 0.2604], ["O", 0.8647, 0.1887, 0.3637], ["O", 0.0084, 0.3853, 0.4139], ["Sc", 0.3189, 0.6005, 0.4625], ["O", 0.3097, 0.1319, 0.0639], ["O", 0.1162, 0.1513, 0.4194], ["O", 0.9796, 0.1597, 0.7056], ["Sc", 0.3457, 0.8317, 0.226], ["O", 0.6981, 0.291, 0.9], ["O", 0.1729, 0.3471, 0.809], ["O", 0.4792, 0.3237, 0.0386], ["Ti", 0.864, 0.2769, 0.2192], ["O", 0.6363, 0.0454, 0.3903], ["Sc", 0.3887, 0.3489, 0.4405], ["O", 0.3638, 0.6037, 0.6471], ["O", 0.5144, 0.1649, 0.2022], ["Sc", 0.1476, 0.0485, 0.0578], ["O", 0.175, 0.6873, 0.5199], ["O", 0.541, 0.8364, 0.5405], ["O", 0.0907, 0.1813, 0.9532], ["Ti", 0.5332, 0.5689, 0.6708], ["Sc", 0.6305, 0.2181, 0.0726], ["Sc", 0.3804, 0.8907, 0.5149], ["Sc", 0.8932, 0.9941, 0.7165], ["O", 0.8284, 0.0908, 0.8583], ["O", 0.5466, 0.2202, 0.6991], ["O", 0.6488, 0.6535, 0.5642], ["Ti", 0.185, 0.6588, 0.9902], ["O", 0.8919, 0.8843, 0.8883], ["Sc", 0.0012, 0.0636, 0.2933], ["Ti", 0.4607, 0.7198, 0.9683], ["O", 0.645, 0.5064, 0.0098], ["O", 0.3187, 0.2131, 0.3329], ["O", 0.3887, 0.7383, 0.3786], ["O", 0.0281, 0.2312, 0.1987], ["O", 0.1153, 0.5159, 0.993], ["O", 0.7032, 0.3477, 0.2084], ["O", 0.2047, 0.9226, 0.4673], ["O", 0.9502, 0.3479, 0.8937], ["Sc", 0.2222, 0.703, 0.7154], ["Sc", 0.8801, 0.3158, 0.5179], ["O", 0.306, 0.8594, 0.689], ["O", 0.773, 0.2825, 0.6796], ["O", 0.9528, 0.9241, 0.3877], ["O", 0.4835, 0.4347, 0.7481], ["O", 0.6926, 0.785, 0.3405], ["Ti", 0.6323, 0.3432, 0.7592], ["O", 0.3993, 0.0746, 0.5332], ["Sc", 0.8329, 0.0071, 0.0313], ["Ti", 0.3056, 0.9616, 0.8239], ["O", 0.6866, 0.5029, 0.7308], ["O", 0.6511, 0.9258, 0.7625], ["Ti", 0.5079, 0.1142, 0.3614], ["O", 0.9172, 0.4179, 0.1482], ["O", 0.4113, 0.8723, 0.9303], ["O", 0.5366, 0.663, 0.8127], ["O", 0.182, 0.9396, 0.9159], ["Ti", 0.5597, 0.9515, 0.8953], ["O", 0.1803, 0.0007, 0.2383], ["O", 0.309, 0.6646, 0.8826], ["Sc", 0.1448, 0.3059, 0.3298], ["O", 0.9453, 0.6557, 0.5128], ["Ti", 0.3646, 0.2541, 0.1497], ["O", 0.7884, 0.9288, 0.571], ["O", 0.7876, 0.735, 0.7216], ["O", 0.2199, 0.7455, 0.1272], ["O", 0.0052, 0.8541, 0.6749], ["O", 0.4487, 0.0494, 0.8091], ["Sc", 0.772, 0.9379, 0.3715], ["Sc", 0.7156, 0.6368, 0.8937], ["Ti", 0.8461, 0.2422, 0.8257], ["Sc", 0.0414, 0.8122, 0.4941], ["O", 0.4195, 0.5795, 0.054], ["Sc", 0.77, 0.5194, 0.1441], ["O", 0.787, 0.6737, 0.0738], ["O", 0.397, 0.9758, 0.3315], ["O", 0.8098, 0.1795, 0.097], ["O", 0.5413, 0.2667, 0.4385], ["O", 0.9857, 0.0104, 0.113], ["Ti", 0.6798, 0.8294, 0.6302], ["Sc", 0.0654, 0.5248, 0.5217], ["O", 0.0926, 0.7105, 0.8568], ["Sc", 0.0234, 0.4904, 0.8157], ["O", 0.1543, 0.5347, 0.6942], ["O", 0.2479, 0.1088, 0.7482]]}, "run_times": ["r²SCAN and HSE06 on the channel in our DFT code, 2 runs (3 to 12 atoms): 8 to 30 s each on 16 vCPUs (AMD EPYC, Intel Xeon).", "melt, quench and vibrations of the glass with PET-MAD, 6 runs (108 atoms): 1,281 to 2,616 s each on 4 vCPUs (AMD EPYC, Intel Xeon).", "r²SCAN relaxation of the glass in our DFT code, 6 runs (108 atoms): 129 to 663 s each on 16 vCPUs (AMD EPYC, Intel Xeon).", "levels of the glass in our DFT code, once with HSE06 and twice with dielectric-dependent PBE0, 6 runs (108 atoms): 391 to 522 s each on 16 vCPUs (AMD EPYC, Intel Xeon).", "melt and quench of the film with PET-MAD, 16 runs (128 atoms): 1,856 to 2,106 s each on 4 vCPUs (AMD EPYC).", "relaxation of the sheet on the film with PET-MAD and D3, 16 runs (164 atoms): 491 to 1,086 s each on 4 vCPUs (AMD EPYC).", "r²SCAN+rVV10 relaxation of the stack in our DFT code, 16 runs (164 atoms): 78 to 210 s each on 16 vCPUs (AMD EPYC, Intel Xeon)."]}